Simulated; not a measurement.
{"formula": "TbHo2TmN4", "space_group": "P2/m", "property": "effective masses", "method": {"name": "r²SCAN without spin–orbit coupling or phonons, as the bare bands' conductivity masses, averaged over each edge's carriers at 300 K", "program": "Our DFT code and BoltzTraP2 26.3.1"}, "notes": ["A carrier's mass is the harmonic mean over directions.", "The distance to the next band is the least at one k-point, among the states within 0.1 eV of the edge.", "Real 4f levels, which are left out, can lie within the gap, and then take the place of a band edge.", "The remaining notes are on the crystal's structure and ground state.", "Tb, Ho and Tm are calculated as trivalent, with their 4f electrons held in the core, so those moments and levels are left out. Their PAW files are pslibrary's, regenerated with an added f projector that was set by agreement with VASP.", "Tm's empty 4f level may really lie below the conduction band, and narrow the gap."], "caution": "Some of these results are doubtful; see the notes after them.", "values": {"electron_mass_mₑ": 0.19, "electron_masses_by_direction_mₑ": {"along b": 0.18, "at 2° from [10−1]": 0.19, "at 2° from [101]": 0.2}, "electron_density_of_states_mass_mₑ": 0.55, "effective_density_of_conduction_states_at_300_K_per_cm3": 1e+19, "conduction_bottom_at": "Γ", "distance_to_the_next_conduction_band_eV": 0.0, "hole_mass_mₑ": 0.49, "hole_masses_by_direction_mₑ": {"along b": 0.47, "at 5° from [101]": 0.49, "at 5° from [10−1]": 0.51}, "hole_density_of_states_mass_mₑ": 1.1, "effective_density_of_valence_states_at_300_K_per_cm3": 2.9e+19, "valence_top_at": "Γ", "distance_to_the_next_valence_band_eV": 0.0}, "structure": {"cell": {"a": 5.945, "b": 3.432, "c": 5.945, "beta": 109.47}, "sites": [["Tb", "1a", 0, 0, 0], ["Ho", "1e", 0.5, 0.5, 0], ["Ho", "1g", 0.5, 0, 0.5], ["Tm", "1f", 0, 0.5, 0.5], ["N", "2m", 0.2491, 0, 0.7469], ["N", "2n", 0.2512, 0.5, 0.2532]], "relaxed_in": "r²SCAN", "starting_structure": "a calculated one from the Alexandria database"}, "ground_state": {"method": "r²SCAN", "program": "our DFT code", "energy_above_hull_meV_per_atom": 7, "magnetic_order_without_4f_moments": "none"}, "notes_on_the_results": {"notes": ["Three bands meet at the valence top, to within 5 meV.", "The gap of these bands, 0.40 eV, is well under HSE06's, 0.89, so a light band's mass is probably too light.", "The remaining notes are on the crystal's structure and ground state.", "In r²SCAN, a gap as narrow as this crystal's is often half the real one, or less."], "on_the_method": {"known_error": "These bands' gap is far from HSE06's, which our tests don't cover, and a light band's mass can then be off by a factor of two or more."}}, "run_times": {"this_property": ["Our DFT code, r²SCAN single point with band energies (8 atoms, 224 k-points, bands at 126 k-points): 24 s on 4 vCPUs (Intel Xeon).", "Our DFT code, r²SCAN single point with band energies, 4 runs (8 atoms, 224 k-points): from 5 s (bands at 320 k-points) to 10 s (bands at 259 k-points) on 16 vCPUs, summing to 27 s.", "BoltzTraP2, band interpolation and Boltzmann transport (8 atoms, 7 bands, 639 irreducible k-points): 9 s on 4 vCPUs (AMD EPYC).", "Together these used 9.4 vCPU-minutes."]}}